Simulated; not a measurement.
{"formula": "Ca2AcPaP4", "space_group": "P2/m", "property": "relaxed structure and formation energy", "method": {"name": "r²SCAN+rVV10", "program": "dft", "known_error": "On compounds of Pa to Cm in our tests, with or without rVV10, it missed over 50 measured formation enthalpies by 0.07 to 0.08 eV per atom and 147 volumes by 2.2% on average."}, "notes": ["A learned potential took the relaxation's first steps, and DFT finished it. No distortion of lower symmetry was looked for, except any that an order of spins or orbitals brings, so the crystal may be unstable against one.", "The values with spin–orbit coupling rest on a further run, with no atom moved. All the others leave it out. With Pa to Cm we haven't tested the coupling's effect on the formation energy against measurement, and it can differ much between functionals and between programs.", "The hull is built from a list of measured and predicted phases of these elements, in the same method. Most of those were relaxed by a learned potential and then loosely by DFT, which in a few left the potential's cell as it was.", "In our tests the cohesive energies of Th to Cm missed by up to 1 eV per atom.", "A label such as Ca1 counts that element's sites, in the structure's order.", "Through its 6 P, Ca1 shares edges with 6 Ca, 4 Ac and 2 Pa, and corners with 6 Pa. Through its 6 P, Ca2 shares edges with 6 Ca, 2 Ac and 4 Pa, and corners with 6 Ac. Through its 6 P, Ac shares edges with 6 Ca, 2 Ac and 4 Pa, and corners with 6 Ca. Through its 6 P, Pa shares edges with 6 Ca, 4 Ac and 2 Pa, and corners with 6 Ca.", "Our list of phases has no other structure of this formula, so none was compared.", "Few compounds of Pa have been made, so a missing competing phase is likelier than usual.", "Actinium and protactinium have no stable isotopes, so this crystal is radioactive."], "caution": "Some of these results are doubtful; see the notes after them.", "structure": {"cell": {"a": 7.121, "b": 4.212, "c": 7.329, "beta": 109.81}, "sites": [["Ca", "1a", 0, 0, 0], ["Ca", "1f", 0, 0.5, 0.5], ["Ac", "1e", 0.5, 0.5, 0], ["Pa", "1g", 0.5, 0, 0.5], ["P", "2m", 0.2587, 0, 0.7248], ["P", "2n", 0.2661, 0.5, 0.2757]], "relaxed_in": "r²SCAN+rVV10", "before_relaxation": {"source": "a calculated one from the Alexandria database", "space_group": "P2/m", "cell": {"a": 7.145, "b": 4.227, "c": 7.349, "beta": 109.94}, "sites": [["Ca", "1a", 0, 0, 0], ["Ca", "1f", 0, 0.5, 0.5], ["Ac", "1e", 0.5, 0.5, 0], ["Pa", "1g", 0.5, 0, 0.5], ["P", "2m", 0.2599, 0, 0.7252], ["P", "2n", 0.2677, 0.5, 0.2764]]}}, "values": {"formation_energy_eV_per_atom": -1.471, "energy_above_hull_meV_per_atom": 69, "cohesive_energy_eV_per_atom": 5.14, "band_gap_eV": 0.51, "gap_is_direct": false, "least_direct_gap_eV": 0.7, "density_g_per_cm3": 5.32, "volume_Å3_per_atom": 25.85, "magnetic_order": "none", "formation_energy_with_spin_orbit_eV_per_atom": -1.481, "band_gap_with_spin_orbit_eV": 0.48, "least_direct_gap_with_spin_orbit_eV": 0.6, "dimensions_of_bonding": 3, "is_polar": false, "nearest_neighbours_Å": {"Pa–P": 2.75, "Ca–P": 2.9, "Ac–P": 3.02}, "neighbours": {"Ca1": "6 P (4 at 3.08 and 2 at 3.16 Å) [CaP₆ octahedron, angles 86 to 94°]", "Ca2": "6 P (2 at 2.90 and 4 at 2.91 Å) [CaP₆ octahedron, angles 85 to 95°]", "Ac": "6 P at 3.02 Å [AcP₆ octahedron, angles 83 to 97°]", "Pa": "6 P (2 at 2.75 and 4 at 2.84 Å) [PaP₆ octahedron, angles 84 to 96°]", "P1": "1 Pa at 2.75 Å, 3 Ca (2 at 2.91 and 1 at 3.16 Å) and 2 Ac at 3.02 Å", "P2": "2 Pa at 2.84 Å, 3 Ca (1 at 2.90 and 2 at 3.08 Å) and 1 Ac at 3.02 Å"}, "lowest_mixture_of_other_formulas": [{"formula": "Ca2PaP3", "space_group": "C2/m", "share_of_atoms": 0.75, "formation_energy_eV_per_atom": -1.472, "structure_is_from": "Alexandria"}, {"formula": "AcP", "space_group": "Fm-3m", "share_of_atoms": 0.25, "formation_energy_eV_per_atom": -1.746, "structure_is_by_analogy": true}], "energy_above_that_mixture_meV_per_atom": 69}, "notes_on_the_results": {"notes": ["With a gap as narrow as this crystal's, r²SCAN+rVV10 can put the wrong valley lowest, as it does in Ge.", "The formation energy is relative to fcc Ca, fcc Ac, tetragonal Pa and black P (measured enthalpies usually start from red P or else from white P, which lies higher).", "No moments survive from a start with parallel spins.", "The band gap is indirect, from the zone-boundary point k = (0.5, 0, −0.5) to Γ. The least direct gap lies at Γ. Here k is in the reciprocal axes of the conventional cell.", "Spin–orbit coupling changes the gap by at most a third, and on average narrows the direct gaps by under a third of the least one, so the bands are taken not to be inverted by it.", "At its size, the gap in r²SCAN+rVV10 is typically 20 to 40% too narrow, by our tests, and can be under half the real one."]}, "run_times": {"relaxation_and_ground_state": ["The learned potential PET-MAD, first guess at the structure, which DFT may not use (8 atoms): 14 s on 4 vCPUs (AMD EPYC).", "r²SCAN+rVV10 single point, 3 runs (8 atoms): from 22 s (54 k-points) to 64 s (48 k-points, spin-polarised) on 4 vCPUs (Intel Xeon), summing to 2.1 min.", "r²SCAN+rVV10 single point (8 atoms, 256 k-points): 30 s on 16 vCPUs (Intel Xeon).", "r²SCAN+rVV10 relaxation (8 atoms, 96 k-points, 5 steps): 31 s on 16 vCPUs (Intel Xeon).", "r²SCAN+rVV10 single point with band energies (8 atoms, 120 k-points, bands at 193 k-points): 27 s on 16 vCPUs (Intel Xeon).", "r²SCAN+rVV10 single point with band energies (8 atoms, 120 k-points, bands at 10 k-points): 30 s on 4 vCPUs (Intel Xeon).", "r²SCAN+rVV10+SOC single point with band energies, 2 runs (8 atoms, 54 k-points): 72 s (bands at 12 k-points) and 2.8 min (with a search for the band edges over many further k-points) on 16 vCPUs (Intel Xeon).", "Together these used 99 vCPU-minutes."]}}